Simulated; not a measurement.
{"formula": "C6H6I2N2O", "space_group": "P-1", "property": "refractive index and optical absorption", "method": {"name": "r²SCAN+rVV10 by independent particles, moved to HSE06's gap, without excitons, local fields, phonons or spin–orbit coupling", "program": "dft", "known_error": "In our tests on three crystals of molecules or rare-gas atoms the refractive index was 6 to 9% too high, partly because their relaxed cells are denser than the measured ones."}, "notes": ["Local fields, which are strong in a molecule or a molecular ion, would lower the index most along its bonds, and can halve the birefringence, though they hardly changed a carbonate's. If p, d or f levels of I form a band edge, spin–orbit coupling mixes them, which can brighten a weak or forbidden transition, though not one that parity forbids, and can shrink the spread between polarisations.", "The onsets rest on HSE06's gap, which is too narrow in such crystals, and leave out excitons, which lower a real edge and so take back much of that error, or reverse it. In our two tests, that gap lay 0.3 and 0.4 eV above the measured edge of absorption.", "The remaining notes are on the crystal's structure and ground state.", "In a crystal of molecules, the gap in r²SCAN+rVV10 was typically 35 to 45% narrower than by G₀W₀ in our tests.", "With spin–orbit coupling a gap in r²SCAN+rVV10 is usually too narrow, so it needn't be nearer the real one than the gap without."], "caution": "Some of these results are doubtful; see the notes after them.", "structure": {"cell": {"a": 7.573, "b": 7.596, "c": 8.148, "alpha": 80.56, "beta": 72.32, "gamma": 86.56}, "sites": [["C", "2i", 0.0522, 0.2435, 0.4], ["C", "2i", 0.0556, 0.7145, 0.4402], ["C", "2i", 0.1381, 0.1214, 0.7017], ["C", "2i", 0.2077, 0.1339, 0.3931], ["C", "2i", 0.2482, 0.0697, 0.548], ["C", "2i", 0.3318, 0.0763, 0.2281], ["H", "2i", 0.0085, 0.294, 0.286], ["H", "2i", 0.1813, 0.6345, 0.4273], ["H", "2i", 0.1673, 0.0782, 0.8244], ["H", "2i", 0.2443, 0.2806, 0.0721], ["H", "2i", 0.3636, 0.9793, 0.549], ["H", "2i", 0.4055, 0.133, 0.9632], ["O", "2i", 0.441, 0.9499, 0.2371], ["N", "2i", 0.0108, 0.7737, 0.2945], ["N", "2i", 0.3149, 0.1639, 0.0771], ["I", "2i", 0.187, 0.6781, 0.0287], ["I", "2i", 0.3907, 0.549, 0.7163]], "relaxed_in": "r²SCAN+rVV10", "starting_structure": "a measured one from the Crystallography Open Database"}, "values": {"refractive_index_at_long_wavelengths": 2.04, "electronic_permittivity": 4.28, "refractive_index_at_589_nm": 2.16, "refractive_index_at_589_nm_by_polarisation": {"at 40° from b": 1.69, "at 46° from a": 1.97, "at 37° from c": 2.81}, "birefringence_at_long_wavelengths": 0.882, "birefringence_at_589_nm": 1.118, "abbe_number": 9.9, "onset_of_direct_absorption_at_1_per_μm_eV": 3.11, "onset_above_band_gap_eV": 0.17, "onset_of_direct_absorption_at_10_per_μm_eV": 3.44, "direct_absorption_at_589_nm_per_μm": 0, "efficiency_of_an_ideal_solar_cell_0.5_μm_thick_by_direct_absorption_percent": 3.2}, "ground_state": {"method": "r²SCAN+rVV10", "program": "dft", "energy_above_hull_meV_per_atom": 215, "magnetic_order": "none"}, "notes_on_the_results": {"notes": ["Every transition is moved up by 0.70 eV, which makes the least direct gap 3.05 eV, as in HSE06. The band gap in HSE06 is 2.95 eV, and without phonons nothing is absorbed between the two.", "The transition across r²SCAN+rVV10's least direct gap, at Γ, is forbidden or nearly so: its Kane energy 2|p|²/m is under 0.01 eV. The first transition at that point whose mean Kane energy is 1 eV or more lies 0.78 eV higher.", "Some polarisation reaches 1 per μm at 3.09 eV, and at 3.43 eV all of them do, a spread of 0.34 eV. The first polarisation lies at 13° from c and the last at 54° from b, 63° apart.", "Up to 10 eV, the mean ε₂, smoothed by 0.1 eV, has 6 peaks, of which the lowest in energy and the most prominent are 14 at 4.0 eV, 4.1 at 5.8 eV, 1.9 at 6.8 eV and 3.6 at 9.2 eV.", "The mean indices, the absorption, its onsets and the efficiency are from n and k averaged over the three principal polarisations, whose permittivities are the eigenvalues of the complex tensor. The electronic permittivity is the mean of those eigenvalues in the static limit, and so needn't be the mean index squared.", "Sunlight (AM1.5G) offers 2.2 mA/cm² above the band gap of 2.95 eV, of which a film 500 nm thick on a mirror, with no reflection at its front, absorbs 1.3 by direct transitions. With only the radiative loss of a perfect absorber with that gap, a film's efficiency would be 3.2%.", "Spin–orbit coupling, which is left out, narrows the least direct gap by 0.24 eV, and may move the onsets by as much."]}, "run_times": {"this_property": ["HSE06 single point with band energies (34 atoms, 3×3×3 k-mesh, bands at 8 k-points): 47 s on 32 vCPUs (Intel Xeon).", "r²SCAN+rVV10 single point with independent-particle optics (34 atoms, 48 k-points, 177 bands, k·p interpolation between the k-points): 24 s on 16 vCPUs (AMD EPYC).", "r²SCAN+rVV10 single point with independent-particle optics (34 atoms, 48 k-points, 1 k-point for the optics, 48 empty bands): 18 s on 16 vCPUs (AMD EPYC).", "Together these used 36 vCPU-minutes."]}}